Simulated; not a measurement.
{"material": "amorphous SiO₂/largely crystalline HfO₂ with an oxide layer of 75% Mo and 25% Pa", "family": "dipole layers between amorphous silica and largely crystalline hafnia", "design": {"dopant": "Pa", "codopant": "Mo", "share": 75}, "added_cations_1e14_per_cm2": {"Mo": 5.44, "Pa": 1.81}, "method": "Learned potentials made this structure. NEP89 quenched the two films, and PET-MAD relaxed them, and then, with every mass set to 25 u, melted the middle of the stack at 5000 K, held it at 3200 K for 4.5 ps, cooled it to 1400 K in 9 ps and then to 100 K, and relaxed it. r²SCAN at 500 eV (PAW, Γ point, dipole correction) then relaxed it for up to 12 steps, towards 0.12 eV/Å. Atoms tagged 0 stayed where the potentials put them, and those tagged 2 moved as one body. The undoped stacks' and crystalline oxides' values were calculated beforehand in the DFT code, with the same PAW files. A threshold shift is the vacuum step of a blank, which is the same stack with a layer of HfO₂, less this stack's.", "check_against_measurements": "This method missed its check: for six elements, differences between mean shifts were 0.32 V off, where 0.25 was allowed and predicting no change gives 0.44. That supports a large change's direction, and not its size. The other quantities are unchecked. No measured shift was compared for Mo. No measured shift was compared for Pa.", "limits": "There is no silicon channel, gate metal or fixed charge, and the layer was put at the interface by hand. The potentials have no explicit long-range electrostatics. PET-MAD's energies favour large dipoles more than r²SCAN's do, so it probably exaggerates differences between layers. The slab's free faces can set its gap. The melt's height is fixed by an assumed volume for each oxide, which the added thickness mostly repeats.", "note": "This is one small glass. Its step scatters from glass to glass by 0.6 to 1.2 V, depending on the layer, so only the mean of many is a prediction. A state's shares are as the DFT code divides it among the atoms, and another division would give other shares.", "zero_of_the_shifts": "The blank only adds HfO₂ to HfO₂, which should shift nothing, yet its vacuum step lies 0.26 ± 0.05 V from that of the stack with no layer, for an unknown cause. So the zero of these shifts is unsure by about that much, and those from the blank were mostly more negative than the measured ones. This layer's mean shift is negative from the blank and positive from the stack with no layer, so the calculation doesn't show which way it moves a threshold.", "threshold_shift_of_all_cells_V": {"mean": -0.238, "standard_error": 0.08, "cells": 124, "mean_from_the_stack_with_no_layer": 0.026}, "r2SCAN": {"vacuum_step_hafnia_less_silica_eV": -1.18, "slab_gap_eV": 2.068, "highest_filled_state_shares": {"Si": 0.07, "O": 0.93, "Hf": 0.0, "Mo": 0.0, "Pa": 0.0}, "lowest_empty_state_shares": {"Si": 0.01, "O": 0.37, "Hf": 0.02, "Mo": 0.59, "Pa": 0.01}, "threshold_shift_V": -0.615, "largest_force_left_eV_per_angstrom": 0.083, "dopants": {"Mo": {"effective_coordination_number": 4.16, "oxygen_bond_angstrom": 1.794, "share_of_its_oxygens_on_Si": 0.2, "share_of_its_oxygens_on_Hf": 0.32}, "Pa": {"effective_coordination_number": 6.19, "oxygen_bond_angstrom": 2.22, "share_of_its_oxygens_on_Si": 0.23, "share_of_its_oxygens_on_Hf": 0.31}}, "Si_O_Si_bridges": 43, "oxygens_on_one_Si": 9, "O_O_bonds": 0}, "structure_from_the_learned_potentials": {"cell_angstrom": [10.5, 10.5, 30.0], "elements": "Si O O Si O O Si O O O O O O O O O O O Si Si O Si O O O O Si Si O O Si O O Si Si O Si O Si Si O O O O Si Si O O O O O O O Si Si O O O Si Si Si O O Si O O O Si O O O Si O O O O Hf O O O O Hf O O O O Hf O O O O O O Hf O Hf O O Hf O O O O Hf Hf Hf Hf Hf O Hf Hf Hf Hf O Hf Hf Hf O Hf O O O O Hf O Hf O O O O O O O O O O Hf O O Hf O Hf O O O O Mo Mo Mo O O O O O Mo Pa O O O O O Mo Mo O O O O O O O O O Pa O O", "tags": "0010011010001101100100001001101110110010011110000110110111001001011101011112112111121122221212222122122211212111212211221112211122121222112221121111111111111111111111111111111", "positions_angstrom": [[9.808, 4.388, 5.804], [6.827, 3.411, 7.598], [9.689, 7.146, 11.812], [0.954, 9.727, 6.252], [6.502, 7.398, 5.256], [4.891, 6.874, 9.704], [2.92, 4.453, 8.923], [2.878, 5.903, 8.16], [8.43, 7.639, 9.588], [0.759, 0.532, 5.266], [5.803, 4.938, 5.808], [9.678, 7.114, 7.26], [2.601, 5.644, 13.113], [4.837, 9.305, 10.472], [9.866, 4.404, 7.419], [2.87, 8.304, 8.844], [9.597, 1.42, 12.209], [4.779, 7.23, 7.093], [6.358, 0.833, 6.24], [8.757, 0.593, 11.039], [8.28, 4.0, 5.41], [10.03, 7.358, 5.696], [0.396, 3.266, 5.312], [7.738, 0.859, 7.138], [6.386, 4.613, 9.802], [0.888, 8.255, 5.57], [6.811, 3.658, 6.002], [9.501, 8.23, 10.661], [2.369, 9.808, 10.928], [4.859, 0.7, 6.956], [10.422, 3.513, 8.633], [2.115, 7.108, 11.079], [6.097, 3.197, 11.94], [3.263, 0.778, 7.39], [5.837, 3.457, 8.843], [2.901, 4.666, 10.553], [3.914, 7.117, 8.436], [10.159, 9.804, 7.274], [5.92, 1.783, 11.158], [6.037, 6.415, 6.451], [4.265, 3.652, 8.417], [8.252, 3.101, 13.824], [5.952, 2.026, 9.556], [1.537, 3.65, 8.602], [2.012, 5.566, 11.573], [0.844, 1.93, 6.116], [7.196, 6.24, 7.61], [6.655, 10.052, 5.259], [10.175, 5.834, 5.13], [6.92, 0.15, 17.256], [9.577, 3.15, 9.84], [2.39, 1.992, 6.68], [0.361, 8.49, 9.809], [3.762, 0.023, 10.431], [7.415, 8.677, 5.653], [9.096, 9.568, 11.414], [0.099, 2.453, 14.621], [3.345, 0.76, 9.015], [9.21, 0.554, 7.785], [8.287, 7.394, 8.028], [9.332, 1.9, 13.733], [6.299, 2.237, 5.395], [8.869, 8.301, 5.008], [1.924, 8.434, 10.163], [10.222, 1.77, 7.316], [8.179, 4.961, 11.71], [7.199, 0.838, 11.421], [6.611, 4.658, 11.398], [7.6, 8.695, 7.295], [9.062, 0.574, 9.402], [2.43, 9.941, 6.92], [9.586, 5.59, 12.199], [9.789, 0.022, 21.352], [4.422, 0.215, 19.238], [8.24, 6.881, 15.82], [6.269, 8.958, 24.98], [2.852, 9.209, 19.648], [1.007, 10.318, 19.421], [2.771, 8.961, 24.982], [9.754, 5.417, 21.39], [4.354, 6.548, 15.245], [8.165, 6.586, 20.926], [7.228, 2.902, 19.748], [4.515, 6.556, 22.978], [6.26, 5.686, 21.336], [2.704, 7.81, 21.097], [4.514, 2.558, 24.554], [9.767, 6.52, 24.939], [1.017, 9.28, 23.169], [2.767, 3.706, 24.992], [4.851, 8.32, 19.874], [6.265, 1.265, 24.925], [1.688, 2.554, 18.387], [2.768, 10.395, 23.448], [1.01, 1.31, 22.969], [6.269, 10.396, 23.452], [4.513, 1.305, 22.968], [2.673, 8.901, 14.62], [9.768, 10.4, 23.455], [9.769, 8.963, 24.987], [2.527, 2.593, 20.874], [4.518, 9.278, 23.163], [8.018, 1.309, 22.973], [4.519, 7.812, 24.558], [0.953, 1.368, 20.789], [8.212, 1.562, 20.789], [1.015, 2.558, 24.559], [0.868, 6.207, 17.556], [6.262, 3.706, 24.982], [1.014, 6.572, 20.848], [6.311, 9.714, 19.279], [6.096, 4.23, 18.838], [8.02, 7.812, 24.559], [2.81, 0.056, 21.295], [6.266, 5.146, 23.458], [2.766, 5.147, 23.464], [4.442, 6.611, 20.852], [5.095, 3.316, 17.251], [1.018, 7.814, 24.564], [9.765, 1.267, 24.929], [8.255, 0.15, 19.347], [1.262, 7.741, 19.022], [7.734, 2.824, 16.516], [9.767, 5.15, 23.465], [8.021, 6.558, 22.977], [9.753, 9.235, 19.643], [1.724, 6.704, 15.596], [6.237, 0.394, 21.142], [8.018, 4.032, 23.172], [8.021, 9.281, 23.166], [2.788, 5.285, 21.252], [2.768, 6.519, 24.935], [6.504, 8.143, 17.691], [2.763, 1.264, 24.92], [1.016, 4.033, 23.177], [6.27, 6.516, 24.929], [4.349, 1.442, 20.819], [9.916, 2.518, 20.585], [4.513, 4.029, 23.167], [8.015, 2.56, 24.559], [9.765, 3.709, 24.991], [2.776, 4.089, 19.408], [10.158, 4.775, 16.662], [1.013, 6.561, 22.981], [5.916, 4.324, 14.668], [0.982, 5.224, 19.349], [5.271, 7.674, 11.445], [2.011, 9.592, 16.192], [3.008, 6.984, 14.369], [9.587, 5.505, 13.814], [7.582, 5.754, 19.158], [1.983, 0.848, 16.122], [9.338, 7.425, 18.185], [0.444, 8.983, 16.518], [7.692, 6.886, 17.538], [8.166, 4.722, 15.143], [2.293, 4.795, 17.342], [5.374, 1.579, 15.048], [9.728, 1.129, 17.234], [4.41, 5.498, 19.17], [3.056, 9.076, 17.523], [8.173, 1.12, 16.469], [4.846, 3.132, 15.481], [4.146, 7.847, 12.836], [4.445, 1.126, 11.433], [7.612, 8.377, 20.148], [6.852, 5.249, 17.021], [0.499, 4.98, 11.632], [3.068, 3.279, 15.166], [5.686, 5.845, 11.978], [8.593, 0.728, 14.7], [9.932, 7.866, 21.021], [1.169, 2.992, 16.456], [6.789, 8.216, 11.893], [4.639, 3.121, 19.811]]}, "structure_after_r2SCAN": {"cell_angstrom": [10.5, 10.5, 30.0], "elements": "Si O O Si O O Si O O O O O O O O O O O Si Si O Si O O O O Si Si O O Si O O Si Si O Si O Si Si O O O O Si Si O O O O O O O Si Si O O O Si Si Si O O Si O O O Si O O O Si O O O O Hf O O O O Hf O O O O Hf O O O O O O Hf O Hf O O Hf O O O O Hf Hf Hf Hf Hf O Hf Hf Hf Hf O Hf Hf Hf O Hf O O O O Hf O Hf O O O O O O O O O O Hf O O Hf O Hf O O O O Mo Mo Mo O O O O O Mo Pa O O O O O Mo Mo O O O O O O O O O Pa O O", "tags": "0010011010001101100100001001101110110010011110000110110111001001011101011112112111121122221212222122122211212111212211221112211122121222112221121111111111111111111111111111111", "positions_angstrom": [[9.808, 4.388, 5.804], [6.827, 3.411, 7.598], [9.685, 7.1, 11.837], [0.954, 9.727, 6.252], [6.502, 7.398, 5.256], [4.912, 6.855, 9.678], [2.916, 4.442, 8.898], [2.878, 5.903, 8.16], [8.438, 7.582, 9.592], [0.759, 0.532, 5.266], [5.803, 4.938, 5.808], [9.678, 7.114, 7.26], [2.587, 5.548, 13.051], [4.846, 9.279, 10.468], [9.866, 4.404, 7.419], [2.869, 8.3, 8.843], [9.802, 1.307, 12.057], [4.779, 7.23, 7.093], [6.358, 0.833, 6.24], [8.801, 0.539, 11.002], [8.28, 4.0, 5.41], [10.03, 7.358, 5.696], [0.396, 3.266, 5.312], [7.738, 0.859, 7.138], [6.406, 4.587, 9.806], [0.888, 8.255, 5.57], [6.811, 3.658, 6.002], [9.496, 8.174, 10.673], [2.38, 9.794, 10.928], [4.859, 0.7, 6.956], [10.411, 3.48, 8.616], [2.155, 7.09, 11.067], [6.097, 3.17, 11.936], [3.263, 0.778, 7.39], [5.838, 3.444, 8.844], [2.944, 4.64, 10.522], [3.914, 7.117, 8.436], [10.159, 9.804, 7.274], [5.953, 1.757, 11.152], [6.037, 6.415, 6.451], [4.265, 3.652, 8.417], [8.48, 2.898, 13.687], [5.958, 2.009, 9.551], [1.527, 3.642, 8.594], [2.024, 5.534, 11.503], [0.844, 1.93, 6.116], [7.196, 6.24, 7.61], [6.655, 10.052, 5.259], [10.175, 5.834, 5.13], [7.254, -0.174, 17.025], [9.536, 3.119, 9.802], [2.39, 1.992, 6.68], [0.362, 8.451, 9.835], [3.777, 0.004, 10.428], [7.415, 8.677, 5.653], [9.047, 9.503, 11.404], [0.353, 2.253, 14.484], [3.354, 0.748, 9.017], [9.21, 0.554, 7.785], [8.287, 7.394, 8.028], [9.59, 1.729, 13.598], [6.299, 2.237, 5.395], [8.869, 8.301, 5.008], [1.931, 8.422, 10.167], [10.222, 1.77, 7.316], [8.177, 4.93, 11.745], [7.271, 0.866, 11.417], [6.611, 4.628, 11.404], [7.6, 8.695, 7.295], [9.079, 0.523, 9.384], [2.43, 9.941, 6.92], [9.631, 5.524, 12.137], [10.1, -0.253, 21.121], [4.745, -0.081, 19.013], [8.46, 6.633, 15.697], [6.572, 8.679, 24.766], [3.17, 8.91, 19.454], [1.324, 10.014, 19.208], [3.074, 8.681, 24.768], [10.048, 5.146, 21.175], [4.479, 6.348, 15.085], [8.479, 6.311, 20.724], [7.478, 2.619, 19.593], [4.819, 6.276, 22.763], [6.561, 5.41, 21.133], [3.016, 7.527, 20.905], [4.817, 2.278, 24.34], [10.07, 6.24, 24.724], [1.321, 9.0, 22.954], [3.07, 3.427, 24.777], [5.169, 8.033, 19.689], [6.568, 0.985, 24.71], [1.891, 2.23, 18.357], [3.071, 10.116, 23.234], [1.313, 1.03, 22.755], [6.573, 10.116, 23.238], [4.816, 1.025, 22.754], [2.67, 8.751, 14.467], [10.072, 10.12, 23.24], [10.072, 8.683, 24.772], [2.855, 2.316, 20.764], [4.822, 8.998, 22.948], [8.321, 1.029, 22.758], [4.822, 7.532, 24.344], [1.267, 1.121, 20.52], [8.507, 1.288, 20.592], [1.318, 2.278, 24.344], [1.064, 5.917, 17.437], [6.565, 3.427, 24.767], [1.322, 6.303, 20.654], [6.609, 9.428, 19.027], [6.357, 3.93, 18.632], [8.323, 7.532, 24.345], [3.121, -0.222, 21.068], [6.569, 4.867, 23.243], [3.069, 4.867, 23.25], [4.75, 6.323, 20.644], [5.347, 3.037, 17.04], [1.321, 7.534, 24.349], [10.069, 0.988, 24.715], [8.556, -0.099, 19.117], [1.616, 7.417, 18.812], [7.94, 2.515, 16.331], [10.071, 4.87, 23.251], [8.324, 6.278, 22.762], [10.047, 8.988, 19.432], [1.883, 6.606, 15.607], [6.545, 0.086, 20.937], [8.321, 3.752, 22.957], [8.325, 9.001, 22.952], [3.09, 5.001, 21.056], [3.071, 6.239, 24.721], [6.729, 7.846, 17.491], [3.067, 0.985, 24.705], [1.32, 3.754, 22.962], [6.574, 6.236, 24.715], [4.67, 1.132, 20.612], [10.202, 2.25, 20.433], [4.816, 3.749, 22.952], [8.319, 2.281, 24.344], [10.068, 3.429, 24.777], [3.045, 3.768, 19.284], [10.364, 4.457, 16.505], [1.317, 6.281, 22.767], [6.211, 4.164, 14.543], [1.255, 4.918, 19.196], [5.294, 7.64, 11.415], [2.175, 9.412, 16.1], [3.111, 6.853, 14.285], [9.797, 5.325, 13.728], [7.858, 5.454, 18.981], [2.31, 0.671, 16.02], [9.686, 7.081, 17.999], [0.569, 9.0, 16.527], [7.973, 6.63, 17.424], [8.431, 4.461, 15.059], [2.49, 4.431, 17.15], [5.624, 1.401, 14.752], [10.06, 1.026, 17.039], [4.693, 5.19, 18.975], [3.309, 8.831, 17.321], [8.495, 0.855, 16.295], [5.103, 2.931, 15.265], [4.169, 7.782, 12.812], [4.484, 1.091, 11.431], [7.959, 8.08, 19.84], [7.164, 4.956, 16.867], [0.508, 4.967, 11.443], [3.319, 3.054, 15.003], [5.67, 5.812, 11.948], [8.882, 0.501, 14.519], [10.238, 7.591, 20.789], [1.461, 2.721, 16.351], [6.824, 8.153, 11.85], [4.898, 2.792, 19.559]]}, "run_times": ["melt and quench of 2 cells with the learned potential PET-MAD, 64 runs (175 atoms): 2,319 to 5,600 s each on 4 vCPUs (AMD EPYC, Intel Xeon).", "r²SCAN relaxation, 127 runs (175 atoms): 278 to 2,631 s each on 16 vCPUs (AMD EPYC, Intel Xeon).", "HSE06 single point, 4 runs (175 atoms): 526 to 1,227 s each on 16 vCPUs (AMD EPYC, Intel Xeon)."]}